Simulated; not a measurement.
{"formula": "YAl3N4", "space_group": "Cm", "property": "point defect", "of": {"defect": "Al on Y's site"}, "method": {"name": "HSE06 supercell at one k-point, with the atoms relaxed from where r²SCAN left them after a search in PBEsol, and corrected for its size, with r²SCAN's changes of energy in a larger supercell of 144 atoms", "program": "VASP 6.6.1, with our DFT code for the band gap and the permittivities, and pydefect 0.10.1 for the correction", "known_error": "This sort of defect wasn't checked systematically, but donors' levels deeper than 0.1 eV were 0.3 eV from measured ones on average, and anion vacancies' 0.5 eV; it binds localised holes less deeply than our study in r²SCAN, by up to 2 eV in the widest gaps; those tests had no larger supercell and no relaxation in the hybrid."}, "notes": ["Charges from +2 to −2 were calculated, in a supercell of 72 atoms whose images lie 9.8 Å apart. There, at one mean-value k-point, away from Γ, VASP relaxed 24 defect structures with PBEsol, and then, with r²SCAN, the best at each charge that the defect held. A relaxation stops, often at its first step in the second functional, once it is predicted to gain under 4 meV more in the first or 8 meV in the second, and that gain is counted. One that runs out of steps may have up to 50 meV left. The size correction (after Kumagai and Oba) uses a static permittivity of 9.6 to 11.5 by axis.", "The remaining notes are on the crystal's structure and ground state.", "The gap in r²SCAN is typically 20 to 30% too narrow, by our tests."], "caution": "Some of these results are doubtful; see the notes after them.", "values": {"stable_charges": null, "transition_levels": null}, "structure": {"cell": {"a": 11.845, "b": 3.27, "c": 5.734, "beta": 118.32}, "sites": [["Y", "2a", 0, 0, 0], ["Al", "2a", 0.236, 0, 0.8851], ["Al", "2a", 0.4981, 0, 0.4855], ["Al", "2a", 0.7509, 0, 0.4139], ["N", "2a", 0.0531, 0, 0.6809], ["N", "2a", 0.3038, 0, 0.2897], ["N", "2a", 0.5733, 0, 0.2668], ["N", "2a", 0.7878, 0, 0.784]], "relaxed_in": "r²SCAN", "starting_structure": "an ordered model of a disordered alloy, made by putting other elements into a structure from the Materials Project or the Crystallography Open Database and relaxing it with the learned potential PET-OMat"}, "ground_state": {"method": "r²SCAN", "program": "our DFT code", "energy_above_hull_meV_per_atom": 276, "magnetic_order": "none"}, "notes_on_the_results": {"notes": ["VASP then relaxed the perfect cell and four of the defect's structures in HSE06, on the same lattice. The perfect cell's atoms moved by up to 0.01 Å, which gained 0.02 eV, and the defect's structures were given the same moves beforehand. The valence-band top is the perfect cell's highest level, moved by r²SCAN's step from its k-point to the true top. The gap of 3.74 eV is HSE06's by our DFT code on r²SCAN's structure, plus the 0.03 eV by which relaxing widened it at the cell's k-point.", "With r²SCAN, VASP also relaxed the states that are stable or nearly so in a larger supercell, of 144 atoms whose images lie 12.4 Å apart, and corrected them likewise. That changed their energies by −0.19 eV at +2, −0.09 eV at +1 and −0.08 eV at 0. HSE06 wasn't run in that cell, and its energies at those charges are given the same changes.", "Its levels in HSE06 aren't settled, since the study in r²SCAN, with self-interaction taken out, traps a hole on it, and the hybrid binds it less than that study does, and by under 0.6 eV if at all, starting from a structure from that study.", "Counting from the valence-band top, the study from r²SCAN's energies, in HSE06's gap of 3.71 eV on r²SCAN's structure, has (+1/0) at 0.50 eV. That study's energy at a charge of +1 isn't plain r²SCAN's, whose self-interaction tends to spread a carrier. The trapped hole's energy is taken from its orbital, as calculated in the same structure without that carrier.", "These further numbers aren't settled. By HSE06's own states, at +2, +1 and 0, (+2/+1) lies 0.10 eV above the valence-band top, and (+1/0) lies 0.29 eV above the valence-band top.", "An electron that might trap itself beside it wasn't sought. Places off the site weren't searched at a charge of 0, and so small an ion may lie lower at one."]}, "run_times": {"this_property": ["Our DFT code, r²SCAN single point (8 atoms, 96 k-points): 4 s on 4 vCPUs (AMD EPYC).", "Our DFT code, HSE06 single point with band energies (8 atoms, 108 k-points, bands at 3 k-points): 39 s on 16 vCPUs (AMD EPYC).", "Our DFT code, r²SCAN single point with band energies (8 atoms, 225 k-points, bands at 4 k-points): 8 s on 4 vCPUs (AMD EPYC).", "Our DFT code, r²SCAN DFPT Γ-point phonons, permittivity and Born charges with their ground state (8 atoms, 96 k-points, further k-points of its own for the field's response): 10 s on 16 vCPUs (AMD EPYC).", "pydefect, finite-size charge corrections, 35 runs: 2 to 3 s each on 4 vCPUs, summing to 78 s.", "Its runs, timed or not, include those on the perfect crystal, and the semilocal search for the defect's structures."]}}